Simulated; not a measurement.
{"series": "Sharp joins of CoSi2 and Cu", "what_changes": "their faces or their orientation, and with those the strains of the match", "about": "These values are gathered from the members' own records, and the series may have further members that aren't given here. A pair of members is compared in the methods that have both. The methods disagree on it if two put it in opposite orders, each by more than any stated margin, and it's otherwise too close to tell if one is within that margin. Signs are counted likewise. A percentage is null where the mean size is within the margin. Agreement between methods doesn't show that they're right.", "quantities": [{"quantity": "the specific resistance at 300 K, in fΩ m²", "methods_and_checks": ["Landauer transmission at zero bias between perfect leads, by plane-wave DFT, with every method on one structure. The value is 1/G − (1/G₁ + 1/G₂)/2, where G₁ and G₂ are the ballistic conductances of the two leads alone. This method missed its lab check. On sharp joins of 27 pairs of elemental metals, the main method differed from the resistances measured in cold, mostly sputtered multilayers by a factor of 1.8 on average, with 16 too high, and several off by over threefold. A magnet counted by a quarter of the sum of its two spins' resistances. Without the 4 pairs that mix most in those samples the mean factor was 1.6. Where two pairs' measurements differ by over 75%, it ordered them rightly 83% of the time. Through a layer of h-BN it was many orders of magnitude under the one measurement, whose transferred sheet may not have been in clean contact. We found no usable measurement for a conducting liner, a residue or a compound's join."], "members": [{"member": "Cu(001) | Si-terminated CoSi2(001)", "note": "9:4 cells of Cu:CoSi2, with their closest rows 0° apart and strains of up to 0.5%.", "r²SCAN": 1.64, "PBEsol": 1.53, "LAK": 1.72}, {"member": "Cu(111) | Si-terminated CoSi2(111)", "note": "9:4 cells of Cu:CoSi2, with their closest rows 0° apart and strains of up to 0.5%. Other forms, in r²SCAN: 2.05 (0.01 J/m² higher).", "r²SCAN": 1.72, "PBEsol": 1.65, "LAK": 1.78}, {"member": "Cu(111) | Si-terminated CoSi2(111), in a second orientation", "note": "7:3 cells of Cu:CoSi2, with their closest rows 11° apart and strains of up to 1.4%. Other forms, in r²SCAN: 2.17 (0.01 J/m² higher).", "r²SCAN": 1.77, "PBEsol": 1.68, "LAK": 1.85}], "agreement": {"margin": 0.02, "all methods": {"on_each_member's_sign": {"agree": 3, "disagree": 0}, "on_each_pair's_order": {"agree": 3, "disagree": 0}}, "PBEsol against r²SCAN": {"on_each_member's_sign": {"agree": 3, "disagree": 0}, "on_each_pair's_order": {"agree": 3, "disagree": 0}, "mean_difference": -0.09, "mean_absolute_difference_as_percent_of_the_mean_size": 5.3, "mean_absolute_difference_in_changes_between_members_as_percent_of_their_mean_size": 30.8}, "LAK against r²SCAN": {"on_each_member's_sign": {"agree": 3, "disagree": 0}, "on_each_pair's_order": {"agree": 3, "disagree": 0}, "mean_difference": 0.0733, "mean_absolute_difference_as_percent_of_the_mean_size": 4.3, "mean_absolute_difference_in_changes_between_members_as_percent_of_their_mean_size": 15.4}}}, {"quantity": "the work of adhesion (the least, where several interfaces were parted), in J/m²", "methods_and_checks": ["Plane-wave DFT, at 0 K, with the other methods as single points. Works of adhesion missed our lab check, on 12 similar pairs, nearly all with Cu. Clean cells at 0 K differed from the measurements, most of which were made hot, by 99% of their size on average (10 too high)."], "members": [{"member": "Cu(001) | Si-terminated CoSi2(001)", "note": "9:4 cells of Cu:CoSi2, with their closest rows 0° apart and strains of up to 0.5%.", "r²SCAN": 2.46, "PBEsol": 2.75, "RPBE": 1.73}, {"member": "Cu(111) | Si-terminated CoSi2(111)", "note": "9:4 cells of Cu:CoSi2, with their closest rows 0° apart and strains of up to 0.5%.", "r²SCAN": 2.65, "PBEsol": 2.8, "RPBE": 1.95}, {"member": "Cu(111) | Si-terminated CoSi2(111), in a second orientation", "note": "7:3 cells of Cu:CoSi2, with their closest rows 11° apart and strains of up to 1.4%.", "r²SCAN": 2.64, "PBEsol": 2.79, "RPBE": 1.94}], "agreement": {"margin": 0.05, "all methods": {"on_each_member's_sign": {"agree": 3, "disagree": 0}, "on_each_pair's_order": {"agree": 0, "disagree": 0, "too_close_to_tell": 3}}, "PBEsol against r²SCAN": {"on_each_member's_sign": {"agree": 3, "disagree": 0}, "on_each_pair's_order": {"agree": 0, "disagree": 0, "too_close_to_tell": 3}, "mean_difference": 0.197, "mean_absolute_difference_as_percent_of_the_mean_size": 7.6, "mean_absolute_difference_in_changes_between_members_as_percent_of_their_mean_size": 73.7}, "RPBE against r²SCAN": {"on_each_member's_sign": {"agree": 3, "disagree": 0}, "on_each_pair's_order": {"agree": 2, "disagree": 0, "too_close_to_tell": 1}, "mean_difference": -0.71, "mean_absolute_difference_as_percent_of_the_mean_size": 27.5, "mean_absolute_difference_in_changes_between_members_as_percent_of_their_mean_size": 15.8}}}]}